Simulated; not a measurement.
{"formula": "TlBiMnBr6", "space_group": "P-31c", "property": "effective masses", "method": {"name": "r²SCAN+U+rVV10 without spin–orbit coupling or phonons, as the bare bands' conductivity masses, averaged over each edge's carriers at 300 K", "program": "The DFT code and BoltzTraP2 26.3.1", "known_error": "We have no test on magnets, whose masses depend strongly on the functional and the U."}, "notes": ["A carrier's mass is the harmonic mean over directions.", "The distance to the next band is the least at one k-point, among the states within 0.1 eV of the edge.", "Spin–orbit coupling on its heavy atoms can change the masses markedly.", "The moments are held in their order, which a real crystal may have lost at 300 K. Another order, even of nearly the same energy, can halve or double a heavy mass.", "These masses can depend strongly on the U, and with the same U two codes differed by a quarter in one of our tests. Real carriers in such a crystal may hop as small polarons, which are left out.", "Coordinates of k are in the reciprocal axes of the conventional cell.", "The remaining notes are on the crystal's structure and ground state.", "In our tests on five chlorides and bromides, the gap in r²SCAN with a U was up to 1.5 eV too narrow.", "With spin–orbit coupling a gap in r²SCAN+U+rVV10 is usually too narrow, so it needn't be nearer the real one than the gap without.", "r²SCAN+U+rVV10 can choose the wrong magnetic order, or give one to a crystal that really has none."], "caution": "Some of these results are doubtful; see the notes after them.", "structure": {"cell": {"a": 7.189, "c": 13.855}, "sites": [["Tl", "2b", 0, 0, 0], ["Bi", "2c", "1/3", "2/3", 0.25], ["Mn", "2d", "2/3", "1/3", 0.25], ["Br", "12i", 0.0178, 0.3805, 0.634]], "relaxed_in": "r²SCAN+U+rVV10 (U = 1.7 eV on Mn)", "starting_structure": "a calculated one from the Alexandria database"}, "values": {"electron_mass_mₑ": 1.0, "electron_masses_by_direction_mₑ": {"in the ab plane": 0.97, "along c": 1.2}, "electron_density_of_states_mass_mₑ": 3.4, "effective_density_of_conduction_states_at_300_K_per_cm3": 1.6e+20, "conduction_bottom_at": "near k = (0.53, −0.25, 0.17)", "distance_to_the_next_conduction_band_of_its_spin_eV": 0.01, "hole_mass_mₑ": 1.6, "hole_masses_by_direction_mₑ": {"in the ab plane": 1.8, "along c": 1.4}, "hole_density_of_states_mass_mₑ": 2.3, "effective_density_of_valence_states_at_300_K_per_cm3": 9e+19, "valence_top_at": "near k = (0.33, 0.33, 0.33)", "distance_to_the_next_valence_band_of_its_spin_eV": 0.16}, "ground_state": {"method": "r²SCAN+U+rVV10", "program": "dft", "energy_above_hull_meV_per_atom": 32, "magnetic_order": "antiferromagnetic", "kind_of_order_is_decided_in_this_method": false}, "notes_on_the_results": {"notes": ["HSE06 puts the conduction bottom at Γ, so the electrons' masses may differ from these.", "HSE06 puts the valence top at Γ, so the holes' masses may differ from these.", "The remaining notes are on the crystal's structure and ground state.", "The magnetic order is undecided, since the lowest states are too close to rank with confidence. The spins lie 7.2 Å or more apart and hardly couple, so they would be paramagnetic at all but the lowest temperatures.", "The gap depends on the order: in r²SCAN+U+rVV10 and on the same k-points, another state, with a net moment of 5.0 μB per formula unit, has a gap that is 0.17 eV narrower."]}, "run_times": {"this_property": ["r²SCAN+U+rVV10 single point with band energies, 7 runs (18 atoms, 75 k-points, spin-polarised): from 9 s (bands at 1 k-point) to 5.2 min (bands at 320 k-points) on 16 vCPUs, summing to 17 min.", "BoltzTraP2, band interpolation and Boltzmann transport (18 atoms, 20 bands, 366 irreducible k-points): 19 s on 4 vCPUs (AMD EPYC).", "Together these used 4.5 vCPU-hours."]}}